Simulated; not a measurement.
{"formula": "HoNiSi2", "space_group": "Cmcm", "property": "optical response and colour of a metal", "method": {"name": "r²SCAN", "program": "our DFT code", "known_error": "In our tests on 21 metals, its reflectance near 633 nm missed the measured one by 4 percentage points in the median, but by 19 to 28 in copper, TiN and AuAl₂, and in an earlier test by 38 in VN."}, "notes": ["The spectrum is that of independent particles, without local fields or spin–orbit coupling. The free electrons' damping isn't calculated, but taken as 0.1 eV. The transitions between bands are smeared by 0.1 eV, and their lifetimes, which would smooth peaks and dips, are left out.", "A reflectance is a flat surface's at normal incidence, and the colour is that of its mirror reflection in daylight. They and ε are means over polarisations. The film is free-standing and has that mean ε, and the sunlight is AM1.5G. The sphere is far smaller than the wavelength, and a value for a range is a mean over photon energy.", "The 4f electrons of Ho are held in the core, so every transition from or to them is missing.", "The lowest plasmon is taken as the first energy at which ε₁ rises through zero with an ε₂ under 2, or under 5 if that zero is sharp. The strongest peak of energy loss can lie far higher. Over 8 eV ε₁ often grazes zero, so the plasmon can be many eV wide, and another zero could have counted. Its energy hasn't been tested against measurement.", "The remaining notes are on the crystal's structure and ground state.", "Ho is calculated as trivalent, with its 4f electrons held in the core, so their moment and levels are left out. Its PAW file is pslibrary's, regenerated with an added f projector that was set by agreement with VASP."], "values": {"unscreened_plasma_energy_of_free_electrons_eV": 4.86, "least_unscreened_plasma_energy_over_polarisations_eV": 3.95, "polarisation_of_plasmon_and_onset": "along c", "lowest_plasmon_eV": 17.33, "interband_onset_eV": null, "reflectance_percent": {"450 nm": 46, "550 nm": 50, "633 nm": 48, "650 nm": 47}, "permittivity_at_633_nm": {"ε1": 5.2, "ε2": 17}, "interband_ε2": {"0.5 eV": 43, "0.75 eV": 23, "1 eV": 17, "1.25 eV": 15, "1.5 eV": 17, "2 eV": 18, "3 eV": 14, "5 eV": 9.5}, "colour_CIELAB": {"L*": 75, "a*": -1, "b*": 3, "C*": 3}, "sunlight_absorbed_by_an_opaque_piece_percent": 46, "daylight_through_a_10_nm_film_percent": 26, "width_of_hyperbolic_range_eV": 0.0, "absorption_of_a_small_sphere_in_water_um2_per_um3": {"400 to 700 nm": 15, "700 to 1350 nm": 7.7}, "mean_interband_ε2_from_800_to_2500_nm": 20}, "structure": {"cell": {"a": 3.949, "b": 16.345, "c": 3.938}, "sites": [["Ho", "4c", 0, 0.1062, 0.25], ["Ni", "4c", 0, 0.3228, 0.25], ["Si", "4c", 0, 0.4599, 0.25], ["Si", "4c", 0, 0.7497, 0.25]], "relaxed_in": "r²SCAN", "starting_structure": "a calculated one from the Materials Project"}, "ground_state": {"method": "r²SCAN", "program": "our DFT code", "energy_above_hull_meV_per_atom": 0, "magnetic_order_without_4f_moments": "none"}, "notes_on_the_results": {"notes": ["The free electrons' plasma energy is 4.86 eV (5.2 along a, 4.0 along b and 5.4 along c). The plasmon is given for light polarised along c, where the crystal conducts best. That polarisation's ε₁ first rises through zero at 1.87 eV, but with an ε₂ of 16 that is too damped to count as a plasmon. The lowest zero that is sharp, or has little loss, is the plasmon at 17.33 eV.", "For light polarised along c, the ε₂ of the transitions between bands is already over 1 at 0.3 eV, the lowest energy that is looked at, so no onset is given. A clear window, in which it stays under 1 just above the plasmon, is looked for only where the plasmon lies under 5 eV.", "At 633 nm, depending on the polarisation, it reflects 45% along a, 48% along b and 50% along c, a contrast of 5 points.", "The absorption of a small sphere of it in water has no strong, clear peak between 0.5 and 5 eV, but rises to 49 μm² per μm³ by 5 eV. The sphere's plasmon needs ε₁ near −3.5 and a small ε₂.", "From 4.16 eV to 5.62 eV, ε₁ is negative for one polarisation and positive for another, and that is the widest of several such stretches. But to count as hyperbolic it has to be larger in size than ε₂ in both, and no such range is 0.05 eV wide. Within that stretch it comes nearest at 5.12 eV, where ε is 1.8 + 9.2i along a, −1.7 + 8.5i along b and −0.41 + 10i along c."]}, "run_times": {"this_property": ["Our DFT code, r²SCAN single point with independent-particle optics (8 atoms, 512 k-points, 59 empty bands): 12 min on 4 vCPUs (AMD EPYC)."]}}